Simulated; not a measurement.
{"formula": "C7H4N3OTl", "space_group": "P2_1/c", "property": "electric field gradients and quadrupole couplings", "method": {"name": "r²SCAN+rVV10", "program": "dft", "known_error": "In our tests on 74 crystals, 83 quadrupole couplings of various elements lay typically 10% from the measured ones, and within 25% four times in five, though small ones can be far off."}, "notes": ["The gradients are for atoms at rest. Vzz is the tensor's principal value of largest size. A coupling is the size of eQVzz/h, for the isotope's tabulated quadrupole moment Q (Stone, IAEA, INDC(NDS)-0833, 2021). A site's number counts its element's sites in the structure's order.", "Spin–orbit coupling is left out, which can move the gradients at and beside Tl. In our tests it moved some heavy elements' by next to nothing, and Bi's in Bi₂Se₃ by over half.", "We haven't compared a gradient at Tl with measurement, so the known error doesn't cover it.", "Our tests had no ²H, and no ¹⁴N in a molecule. Where water or a CH₃, NH₃ or NH₄ group turns, a measured coupling is an average, and can be far smaller.", "The remaining notes are on the crystal's structure and ground state.", "The gap in r²SCAN+rVV10 is typically 20 to 30% too narrow, by our tests."], "caution": "Some of these results are doubtful; see the notes after them.", "structure": {"cell": {"a": 3.73, "b": 12.538, "c": 16.837, "beta": 102.28}, "sites": [["Tl", "4e", 0.2179, 0.0143, 0.1054], ["C", "4e", 0.0533, 0.2471, 0.7991], ["C", "4e", 0.0717, 0.5967, 0.1297], ["C", "4e", 0.0812, 0.1988, 0.3731], ["C", "4e", 0.1203, 0.7038, 0.2723], ["C", "4e", 0.2401, 0.5541, 0.204], ["C", "4e", 0.263, 0.2454, 0.4503], ["C", "4e", 0.2534, 0.192, 0.5245], ["O", "4e", 0.4045, 0.6262, 0.4763], ["N", "4e", 0.2654, 0.6055, 0.2746], ["N", "4e", 0.248, 0.1501, 0.5855], ["N", "4e", 0.4381, 0.1631, 0.9526], ["H", "4e", 0.0593, 0.55, 0.0751], ["H", "4e", 0.1691, 0.1682, 0.7972], ["H", "4e", 0.1451, 0.7561, 0.8303], ["H", "4e", 0.3595, 0.0252, 0.7062]], "relaxed_in": "r²SCAN+rVV10", "starting_structure": "a measured one from the Crystallography Open Database"}, "values": {"sites": {"Tl": {"Vzz_1e21_V_per_m2": -10.1, "asymmetry": 0.8}, "C1": {"Vzz_1e21_V_per_m2": 2.51, "asymmetry": 0.21}, "C2": {"Vzz_1e21_V_per_m2": 2.69, "asymmetry": 0.16}, "C3": {"Vzz_1e21_V_per_m2": 3.26, "asymmetry": 0.46}, "C4": {"Vzz_1e21_V_per_m2": 3.26, "asymmetry": 0.73}, "C5": {"Vzz_1e21_V_per_m2": 3.14, "asymmetry": 0.62}, "C6": {"Vzz_1e21_V_per_m2": 1.57, "asymmetry": 0.36}, "C7": {"Vzz_1e21_V_per_m2": -3.58, "asymmetry": 0.06}, "O": {"Vzz_1e21_V_per_m2": 19.9, "asymmetry": 0.97, "isotope": "17O", "quadrupole_coupling_size_MHz": 12.3, "highest_NQR_line_MHz": 3.27}, "N1": {"Vzz_1e21_V_per_m2": -8.05, "asymmetry": 0.21, "Vzz_axis": "at 58° to its shortest bond (to C)", "isotope": "14N", "quadrupole_coupling_size_MHz": 3.98, "highest_NQR_line_MHz": 3.2}, "N2": {"Vzz_1e21_V_per_m2": -8.27, "asymmetry": 0.11, "Vzz_axis": "towards a neighbouring C", "isotope": "14N", "quadrupole_coupling_size_MHz": 4.09, "highest_NQR_line_MHz": 3.18}, "N3": {"Vzz_1e21_V_per_m2": -11.1, "asymmetry": 0.03, "Vzz_axis": "at 71° to its shortest bond (to O)", "isotope": "14N", "quadrupole_coupling_size_MHz": 5.49, "highest_NQR_line_MHz": 4.16}, "H1": {"Vzz_1e21_V_per_m2": 2.86, "asymmetry": 0.06, "isotope": "2H", "quadrupole_coupling_size_MHz": 0.198, "highest_NQR_line_MHz": 0.151}, "H2": {"Vzz_1e21_V_per_m2": 2.93, "asymmetry": 0.05, "isotope": "2H", "quadrupole_coupling_size_MHz": 0.202, "highest_NQR_line_MHz": 0.154}, "H3": {"Vzz_1e21_V_per_m2": 2.73, "asymmetry": 0.07, "isotope": "2H", "quadrupole_coupling_size_MHz": 0.189, "highest_NQR_line_MHz": 0.145}, "H4": {"Vzz_1e21_V_per_m2": 2.76, "asymmetry": 0.06, "isotope": "2H", "quadrupole_coupling_size_MHz": 0.191, "highest_NQR_line_MHz": 0.146}}}, "ground_state": {"method": "r²SCAN+rVV10", "program": "dft", "energy_above_hull_meV_per_atom": 366, "magnetic_order": "none"}, "notes_on_the_results": {"notes": ["By Löwdin's projections, N1's p orbital along the axis of Vzz holds 1.54 electrons, and the two across it 1.17 each on average; N2's p orbital along the axis of Vzz holds 1.49 electrons, and the two across it 1.10 each on average; N3's p orbital along the axis of Vzz holds 1.50 electrons, and the two across it 1.03 each on average. These counts move charge from anions to cations, so they compare only between sites with like neighbours, and to about 0.03 electron. In our tests such counts followed large changes of a gradient, but not always those of about 10%.", "Where the asymmetry is near 1, Vzz's sign and axis say little."]}, "run_times": {"this_property": ["r²SCAN+rVV10 single point with electric field gradients (64 atoms, 60 k-points): 29 s on 16 vCPUs (AMD EPYC).", "r²SCAN+rVV10 single point (64 atoms, 60 k-points): 45 s on 16 vCPUs (AMD EPYC).", "Together these used 20 vCPU-minutes."]}}